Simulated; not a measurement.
{"formula": "Li2Cd3Br8", "space_group": "C2/m", "property": "orbital make-up of the electronic states", "method": {"name": "r²SCAN+rVV10, with Löwdin's projections of the states", "program": "our DFT code", "known_error": "In our tests on 61 crystals, our DFT code and VASP agreed within 0.05 eV on a centre and 1 point on a share nine times in ten, but another choice of orbitals often changes a share by 10 to 60% of itself, and typically moves a centre by 0.1 eV, or by 0.3 for an early metal's d and 0.7 for a metal's p."}, "notes": ["Our DFT code projects the states on free atoms' orbitals, made orthogonal by Löwdin's method, and our own script averages over energy, so counts and shares are approximate.", "A shell's centre is the mean energy of the middle 80% of its filled states, over all its element's atoms, and its marks are the means around their 10% and 90% points. Its count includes its share of the bonds, so a formally empty shell has one too.", "In our tests against measurement (in arXiv:1505.05245 and arXiv:2007.11150), r²SCAN put the d states of Zn and Cd 1.6 to 3.2 eV too high.", "Energies are from the valence-band top, and states are counted down to −17 eV. A shell may have gaps between its marks, so its centre is a mean and needn't be a level. Weight in a distant band can pull a mark far out, and the centre too.", "The shares of the highest filled and the lowest empty state are means over any states that are degenerate with them. Those within 0.3 eV can differ, since a flatter band nearby can outweigh that state.", "These states are calculated without spin–orbit coupling, which would split Br 4p.", "The remaining notes are on the crystal's structure and ground state.", "The gap of a halide in r²SCAN+rVV10 is typically 25 to 35% too narrow, by our tests."], "caution": "Some of these results are doubtful; see the notes after them.", "values": {"filled_shells": {"Cd 4d": {"electrons_per_atom": 10.0, "centre_eV": -7.09, "lower_mark_eV": -7.3, "upper_mark_eV": -6.9}, "Br 4p": {"electrons_per_atom": 5.7, "centre_eV": -1.44, "lower_mark_eV": -3.2, "upper_mark_eV": -0.3}}, "shares_within_0.3_eV_of_the_valence_band_top_percent": {"Br 4p": 97, "Cd 4d": 2, "the rest": 1}, "shares_within_0.3_eV_of_the_conduction_band_bottom_percent": {"Br 4p": 17, "the rest": 83}, "shares_of_the_highest_filled_state_percent": {"Br 4p": 97, "Cd 4d": 2}, "shares_of_the_lowest_empty_state_percent": {"Br 4p": 14, "the rest": 86}}, "structure": {"cell": {"a": 13.518, "b": 8.092, "c": 6.939, "beta": 110.42}, "sites": [["Li", "4i", 0.3335, 0, 0.8801], ["Cd", "2a", 0, 0, 0], ["Cd", "4h", 0, 0.2617, 0.5], ["Br", "4i", 0.1243, 0, 0.7475], ["Br", "4i", 0.3704, 0, 0.2602], ["Br", "8j", 0.1224, 0.2364, 0.2599]], "relaxed_in": "r²SCAN+rVV10", "starting_structure": "a calculated one from the Alexandria database"}, "ground_state": {"method": "r²SCAN+rVV10", "program": "our DFT code", "energy_above_hull_meV_per_atom": 28, "magnetic_order": "none"}, "notes_on_the_results": {"notes": ["The rest of the states lies in shells that aren't named, such as most elements' outer s, or in no orbital, as between the atoms. At the conduction-band bottom it is so large that the named shells are a poor description. Most metals' empty p shells aren't projected on, so their neighbours' counts and shares take in part of that weight."]}, "run_times": {"this_property": ["Our DFT code, r²SCAN+rVV10 single point with density of states (13 atoms, 4×4×4 k-mesh, 576-point k-mesh for the density of states): 27 s on 16 vCPUs (Intel Xeon)."]}}